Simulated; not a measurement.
{"formula": "C9H13NO4", "space_group": "P2_1", "property": "Bader charges", "method": {"name": "r²SCAN+rVV10, with Bader's analysis of the density", "program": "our DFT code", "known_error": "In our tests on over 100 crystals, our DFT code's and VASP's mean charges of an element differed by 0.01 e in the median, and by about 0.3 e at most, in perchlorates, where our DFT code's match a calculation with all the electrons."}, "notes": ["Sites are numbered by element in the order of the structure's list, and are given only where an element's atoms differ by 0.05 e or more.", "A Bader charge is not an oxidation state: in a salt it's usually smaller, and in an alloy it also counts how the atoms share the space.", "Our own script averages the atoms' charges, and gives any maximum of the density on a bond between two like atoms of a non-metal or metalloid to those atoms.", "The remaining notes are on the crystal's structure and ground state.", "In a crystal of molecules, the gap in r²SCAN+rVV10 was typically 35 to 45% narrower than by G₀W₀ in our tests."], "values": {"mean_charges_e": {"C": 0.38, "H": 0.1, "O": -1.02, "N": -0.72}, "charges_of_unlike_sites_e": {"C1": 0.49, "C2": -0.05, "C3": 0.41, "C4": 0.51, "C5": -0.09, "C6": -0.03, "C7": 1.3, "C8": 0.94, "C9": -0.02, "H1": 0.12, "H2": 0.03, "H3": 0.06, "H4": 0.07, "H5": 0.08, "H6": 0.09, "H7": 0.03, "H8": 0.07, "H9": 0.09, "H10": 0.03, "H11": 0.04, "H12": 0.03, "H13": 0.62, "O1": -1.1, "O2": -1.11, "O3": -1.09, "O4": -0.79}, "mean_basin_volumes_Å3": {"C": 8.7, "H": 6.4, "O": 13.8, "N": 16.1}}, "structure": {"cell": {"a": 6.109, "b": 8.072, "c": 10.159, "beta": 105.14}, "sites": [["C", "2a", -0.0005, 0, 0.199], ["C", "2a", 0.0629, 0.7429, 0.6521], ["C", "2a", 0.0528, 0.682, 0.7883], ["C", "2a", 0.1136, 0.9946, 0.0826], ["C", "2a", 0.2317, 0.8381, 0.6361], ["C", "2a", 0.1996, 0.6532, 0.2642], ["C", "2a", 0.2116, 0.1671, 0.0882], ["C", "2a", 0.3025, 0.8231, 0.2614], ["C", "2a", 0.4523, 0.3327, 0.6587], ["H", "2a", -0.0003, 0.9666, -0.0166], ["H", "2a", 0.0198, 0.6537, 0.2101], ["H", "2a", 0.0761, 0.2072, 0.4338], ["H", "2a", 0.1501, 0.4215, 0.8164], ["H", "2a", 0.2097, 0.7116, 0.8654], ["H", "2a", 0.2345, 0.8837, 0.5363], ["H", "2a", 0.2168, 0.6146, 0.3694], ["H", "2a", 0.286, 0.5635, 0.2151], ["H", "2a", 0.3693, 0.873, 0.7232], ["H", "2a", 0.3523, 0.2447, 0.7003], ["H", "2a", 0.3876, 0.458, 0.6629], ["H", "2a", 0.4379, 0.3002, 0.5525], ["H", "2a", 0.4839, 0.8904, 1.0172], ["O", "2a", 0.1337, 0.2673, 0.172], ["O", "2a", 0.1793, 0.9474, 0.3109], ["O", "2a", 0.2808, 0.8684, 0.1191], ["O", "2a", 0.4161, 0.3762, 0.043], ["N", "2a", 0.35, 0.2094, 0.0198]], "relaxed_in": "r²SCAN+rVV10", "starting_structure": "a measured one from the Crystallography Open Database"}, "ground_state": {"method": "r²SCAN+rVV10", "program": "our DFT code", "energy_above_hull_meV_per_atom": 300, "magnetic_order": "none"}, "notes_on_the_results": {"notes": ["The basins leave out 4% of the cell, where the density is under 0.001 electrons per bohr³.", "The remaining notes are on the crystal's structure and ground state.", "Its volume ends 8% smaller than in the measured structure from which it began. The calculation leaves out thermal and zero-point expansion."]}, "run_times": {"this_property": ["Our DFT code, r²SCAN+rVV10 single point with Bader charges (54 atoms, 90 k-points): 29 s on 16 vCPUs (AMD EPYC)."]}}